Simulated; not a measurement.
{"formula": "TiCo4Ga5", "space_group": "P4/mmm", "property": "electric field gradients and quadrupole couplings", "method": {"name": "r²SCAN", "program": "dft", "known_error": "In our tests on 74 crystals, none a known magnet or with a U, 83 quadrupole couplings lay typically 10% from the measured ones, but small ones can be far off, and in four salts with nearly degenerate d orbitals Fe's Mössbauer splittings were mostly 1.6 to 3 times too large."}, "notes": ["The gradients are for atoms at rest. Vzz is the tensor's principal value of largest size. A coupling is the size of eQVzz/h, for the isotope's tabulated quadrupole moment Q (Stone, IAEA, INDC(NDS)-0833, 2021). A site's number counts its element's sites in the structure's order.", "The gradients are those of the magnetic state, whose order, uneven filling of the orbitals or slight distortion can give a site a gradient or an asymmetry that the structure's symmetry forbids. Where it makes a site's atoms differ, the largest is given. An NQR line leaves out the hyperfine field of that order, which would split it.", "The remaining notes are on the crystal's structure and ground state.", "r²SCAN puts the magnetic metals Cr, Fe and Co too low in energy beside many of their compounds, so one that has been made can seem unstable, most of all where that element is among its competing phases.", "r²SCAN can give a metal moments that are too large, or that the real one lacks, and can choose the wrong order."], "caution": "Some of these results are doubtful; see the notes after them.", "structure": {"cell": {"a": 2.849, "c": 15.3}, "sites": [["Ti", "1a", 0, 0, 0], ["Co", "2g", 0, 0, 0.2188], ["Co", "2g", 0, 0, 0.4065], ["Ga", "1d", 0.5, 0.5, 0.5], ["Ga", "2h", 0.5, 0.5, 0.1243], ["Ga", "2h", 0.5, 0.5, 0.3122]], "relaxed_in": "r²SCAN", "starting_structure": "a calculated one from the Alexandria database"}, "values": {"sites": {"Ti": {"Vzz_1e21_V_per_m2": 3.09, "asymmetry": 0.26, "isotope": "49Ti", "quadrupole_coupling_size_MHz": 18.5, "highest_NQR_line_MHz": 3.93}, "Co1": {"Vzz_1e21_V_per_m2": -1.03, "asymmetry": 0.61, "isotope": "59Co", "quadrupole_coupling_size_MHz": 10.4, "highest_NQR_line_MHz": 2.15}, "Co2": {"Vzz_1e21_V_per_m2": -1.03, "asymmetry": 0.29, "isotope": "59Co", "quadrupole_coupling_size_MHz": 10.5, "highest_NQR_line_MHz": 2.22}, "Ga1": {"Vzz_1e21_V_per_m2": 0.63, "asymmetry": 0.37, "Vzz_axis": "at right angles to c", "isotope": "69Ga", "quadrupole_coupling_size_MHz": 2.62, "highest_NQR_line_MHz": 1.34}, "Ga2": {"Vzz_1e21_V_per_m2": -3.75, "asymmetry": 0.1, "Vzz_axis": "along c", "isotope": "69Ga", "quadrupole_coupling_size_MHz": 15.5, "highest_NQR_line_MHz": 7.77}, "Ga3": {"Vzz_1e21_V_per_m2": 0.65, "asymmetry": 0.21, "Vzz_axis": "at right angles to c", "isotope": "69Ga", "quadrupole_coupling_size_MHz": 2.69, "highest_NQR_line_MHz": 1.35}}}, "ground_state": {"method": "r²SCAN", "program": "dft", "energy_above_hull_meV_per_atom": 80, "magnetic_order": "antiferromagnetic"}, "notes_on_the_results": {"notes": ["By Löwdin's projections, Ga1's p orbital along the axis of Vzz holds 0.80 electrons, and the two across it 0.82 each on average; Ga2's p orbital along the axis of Vzz holds 0.89 electrons, and the two across it 0.79 each on average; Ga3's p orbital along the axis of Vzz holds 0.80 electrons, and the two across it 0.82 each on average. These counts move charge from anions to cations, so they compare only between sites with like neighbours, and to about 0.03 electron. In our tests an imbalance of under 0.2 electron followed the gradient poorly.", "At Ti, Co1 and Co2, a coarser mesh of k-points may change the gradient by up to a quarter, or by 0.04 × 10²¹ V/m² where it is small.", "The remaining notes are on the crystal's structure and ground state.", "In its magnetic order, a distortion strains the crystal by up to 1.2%, which is averaged out in the structure that is given."]}, "run_times": {"this_property": ["r²SCAN single point with electric field gradients, 2 runs (20 atoms, spin-polarised): 1.8 min (364 k-points) and 2.1 min (720 k-points) on 16 vCPUs (AMD EPYC).", "r²SCAN single point (20 atoms, 392 k-points, spin-polarised): 2.2 min on 16 vCPUs (AMD EPYC).", "Together these used 97 vCPU-minutes."]}}